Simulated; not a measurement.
{"formula": "CsK2TaTe4", "space_group": "I-42m", "property": "electric field gradients and quadrupole couplings", "method": {"name": "r²SCAN+rVV10", "program": "dft", "known_error": "In our tests on 74 crystals, 83 quadrupole couplings of various elements lay typically 10% from the measured ones, and within 25% four times in five, though small ones can be far off."}, "notes": ["The gradients are for atoms at rest. Vzz is the tensor's principal value of largest size. A coupling is the size of eQVzz/h, for the isotope's tabulated quadrupole moment Q (Stone, IAEA, INDC(NDS)-0833, 2021).", "Spin–orbit coupling is left out, which can move the gradients at and beside Ta and Te. In our tests it moved some heavy elements' by next to nothing, and Bi's in Bi₂Se₃ by over half.", "The remaining notes are on the crystal's structure and ground state.", "The gap in r²SCAN+rVV10 is typically 20 to 30% too narrow, by our tests.", "With spin–orbit coupling a gap in r²SCAN+rVV10 is usually too narrow, so it needn't be nearer the real one than the gap without."], "structure": {"cell": {"a": 8.464, "c": 9.121}, "sites": [["Cs", "2a", 0, 0, 0], ["K", "4c", 0, 0.5, 0], ["Ta", "2b", 0, 0, 0.5], ["Te", "8i", 0.1794, 0.1794, 0.3347]], "relaxed_in": "r²SCAN+rVV10", "starting_structure": "a calculated one from the Open Quantum Materials Database"}, "values": {"sites": {"Cs": {"Vzz_1e21_V_per_m2": -8.73, "asymmetry": 0.0, "isotope": "133Cs", "quadrupole_coupling_size_MHz": 0.724, "highest_NQR_line_MHz": 0.155}, "K": {"Vzz_1e21_V_per_m2": -2.25, "asymmetry": 0.27, "Vzz_axis": "at right angles to c", "isotope": "39K", "quadrupole_coupling_size_MHz": 3.27, "highest_NQR_line_MHz": 1.66}, "Ta": {"Vzz_1e21_V_per_m2": 0.078, "asymmetry": 0.0, "isotope": "181Ta", "quadrupole_coupling_size_MHz": 5.98, "highest_NQR_line_MHz": 1.28}, "Te": {"Vzz_1e21_V_per_m2": 3.17, "asymmetry": 0.07}}}, "ground_state": {"method": "r²SCAN+rVV10", "program": "dft", "energy_above_hull_meV_per_atom": 35, "magnetic_order": "none"}, "run_times": {"this_property": ["r²SCAN+rVV10 single point with electric field gradients (8 atoms, 5×5×5 k-mesh): 12 s on 4 vCPUs (AMD EPYC)."]}}